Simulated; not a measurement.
{"formula": "CdInAsS", "space_group": "R3m", "property": "point defect", "of": {"defect": "As on S's site"}, "method": {"name": "HSE06 supercell at one k-point, with the atoms held where r²SCAN+rVV10 left them after a search in PBEsol, and corrected for its size", "program": "VASP 6.6.1, with our DFT code for the band gap and the permittivities, and pydefect 0.10.1 for the correction"}, "notes": ["Charges from +1 to −1 were calculated, in a supercell of 48 atoms whose images lie 11.2 Å apart. There, at one mean-value k-point, away from Γ, VASP relaxed ten defect structures with PBEsol, and then, with r²SCAN+rVV10, the best at each charge that the defect held. A relaxation stops, often at its first step in the second functional, once it is predicted to gain under 4 meV more in the first or 8 meV in the second, and that gain is counted. One that runs out of steps may have up to 50 meV left. The size correction (after Kumagai and Oba) uses a static permittivity of 11.4 to 12.4 by axis.", "Only the nearest neighbours are listed, so longer bonds may be left out."], "caution": "Some of these results are doubtful; see the notes after them.", "values": {"host_band_gap_eV": 0.91, "stable_charges": [0, -1], "transition_levels": [{"charges": "0/-1", "above_valence_band_eV": null, "below_conduction_band_eV": null}]}, "structure": {"cell": {"a": 4.232, "c": 20.628}, "sites": [["Cd", "3a", 0, 0, 0], ["In", "3a", 0, 0, 0.4981], ["As", "3a", 0, 0, 0.8733], ["S", "3a", 0, 0, 0.3753]], "relaxed_in": "r²SCAN+rVV10", "starting_structure": "a calculated one, made by putting other elements into a structure from the Materials Project or the Crystallography Open Database and relaxing it with the learned potential PET-OMat"}, "ground_state": {"method": "r²SCAN+rVV10", "program": "our DFT code", "energy_above_hull_meV_per_atom": 20, "magnetic_order": "none"}, "notes_on_the_results": {"notes": ["VASP then ran HSE06 on two of the defect's structures and on the perfect cell, with the atoms held. Those are the states that were stable in r²SCAN or might become so, and the hybrid hasn't tested any other charge. The valence-band top is the perfect cell's highest level, moved by r²SCAN's step from its k-point to the true top, and the gap of 0.9 eV is HSE06's by our DFT code.", "A carrier is widely spread in the hybrid. In so small a cell its exchange with itself and the size correction then make its level too deep, so that isn't settled. In our tests such acceptors came out 0.15 to 0.35 eV deeper than measured.", "As the Fermi level rises through the gap, the defect's charge goes from 0 to −1. (0/−1) isn't settled, and came out 0.11 eV above the valence-band top and 0.81 eV below the conduction-band bottom. No positive state was found to be stable in the gap.", "Counting from the valence-band top, the study from r²SCAN+rVV10's energies, in the same gap, has (0/−1) shallow, about 0.036 eV from the valence-band top by a hydrogen-like model.", "At a charge of −1, it has 1 In at 2.54 Å and 3 Cd at 2.58 Å, where S had 1 In at 2.53 Å and 3 Cd at 2.59 Å. At a charge of 0, with one unpaired electron and 35% of the atoms' spin on three As, it has 1 In at 2.56 Å and 3 Cd at 2.58 Å, where S had 1 In at 2.53 Å and 3 Cd at 2.59 Å.", "At a charge of 0 a carrier has a wide orbital, which in so small a cell gains up to 0.10 eV too much by exchange with itself, so it may be bound that much less.", "The remaining notes are on the crystal's structure and ground state.", "At its size, the gap in r²SCAN+rVV10 is typically 20 to 40% too narrow, by our tests, and can be under half the real one."], "on_the_method": {"known_error": "This sort of defect wasn't checked systematically, but donors' levels deeper than 0.1 eV were 0.3 eV from measured ones on average, and anion vacancies' 0.5 eV."}}, "run_times": {"this_property": ["Our DFT code, r²SCAN single point, 2 runs (4 atoms): 3 s (108 k-points) and 4 s (392 k-points) on 4 vCPUs.", "Our DFT code, r²SCAN single point with band energies, 4 runs (4 atoms, 242 k-points): from 5 s (bands at 19 k-points) to 9 s (bands at 150 k-points) on 4 vCPUs (Intel Xeon), summing to 28 s.", "Our DFT code, HSE06 single point with band energies (4 atoms, 196 k-points, bands at 1 k-point): 35 s on 16 vCPUs (AMD EPYC).", "Our DFT code, r²SCAN single point with band energies (4 atoms, 196 k-points, bands at 4 k-points): 7 s on 4 vCPUs (AMD EPYC).", "Our DFT code, r²SCAN DFPT Γ-point phonons, permittivity and Born charges with their ground state (4 atoms, 392 k-points, further k-points of its own for the field's response): 40 s on 16 vCPUs (AMD EPYC).", "pydefect, finite-size charge corrections, 10 runs: 2 to 3 s each on 4 vCPUs (AMD EPYC), summing to 22 s.", "Its runs, timed or not, include those on the perfect crystal, and the semilocal search for the defect's structures."]}}